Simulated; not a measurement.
{"material": "amorphous Si₂N₂O", "defect": "P in place of O", "method": "These results are calculated by density functional theory, in the hybrid HSE06 unless a key names another functional. The film is modelled by 6 periodic cells, with no surface, which were chosen from 32 for a low energy, a wide gap and few dangling bonds. First the learned potential PET-MAD-S 1.6 quenched 1 from the melt at about 60 K/ps, with springs to keep hot anions from pairing; learned NEP potentials quenched 5 from the melt at about 4 K/ps and a chosen density, with springs against gas molecules, and the learned PET-MAD-S 1.6 annealed those. r²SCAN then aged each by keeping whichever of over 100 local disturbances lowered it, and r²SCAN+rVV10 relaxed it to zero stress. Plain r²SCAN then relaxed its atoms once more. Each site is a random O atom of a cell. The film only relaxes about the defect, and isn't melted or annealed with it, so an impurity that was there during growth may be bonded otherwise. Our plane-wave PAW DFT code relaxed each charge at fixed volume and spin, first in r²SCAN (500 eV) from distorted starts and from the neighbouring charges' structures, and then in HSE06 (450 eV) from the best of those, at the k-point (¼, ¼, ¼), with Γ too for the band edges. Spin–orbit coupling and zero-point motion are left out. Charged cells have Kumagai and Oba's correction, and vertical levels that of Gake et al., both in our own code, with the film's dielectric constants from perturbation theory in r²SCAN, at Γ in one to three of its cells.", "known_error": "In our tests, mostly on vacancies, H and main-group guests in oxides and nitrides, a site's thermodynamic level in HSE06 moved by 0.05 eV in VASP at the same structures (root mean square), by 0.2 in a cell four times as large, and by 0.2 with 60% more starts, which moved a mean of six sites by 0.1. Most hardly moved, and a few by 1 eV or more. Those starts moved HSE06's vertical levels by 0.4 eV, and formation energies in both HSE06 and r²SCAN by 0.2, apart from two sites in Si₃N₄. Where we compared them, HSE06's gaps of such cells lay from about 1.5 eV under measured ones (SiO₂ and AlN) to about 1 over (Nb₂O₅), so whether a level near an edge is in a real film's gap isn't settled.", "check_against_measurements": "We found no measured level of an identified defect in an amorphous nitride. In HSE06, eleven vertical levels in amorphous oxides were 0.9 eV from measured absorption, photoemission and detrapping energies (root mean square), which misses our bar of 0.6, though an absorption also has the attraction that these leave out. The error in a change was 1.2 eV, against 2.1 for predicting none. HSE06's thermodynamic levels in two silicate glasses failed against redox potentials in melts: under 80% of pairs were in order, and changes were worse than predicting none. A melt compensates each charge and these cells don't, and the errors follow the defect's charge, by about 1 eV for each unit.", "definitions": "A level is the Fermi level at which two relaxed charges are equal in energy, whatever barrier lies between them. A vertical level keeps the atoms of its first charge, and has no attraction between electron and hole. Each method's edges are its own highest filled and lowest empty levels of the same cell with nothing added. They can be tail states, and they and the film's own traps can lie on the miscoordinated atoms that a fast quench leaves. U is the level at which a charge gains an electron less that at which it loses one. It is given only at sites where every carrier is on or beside the defect, so its mean needn't be the difference of the mean levels. A carrier counts as spread if under about half of it lies in a sphere of 15 atoms' volume. So small a cell can't hold a shallow, hydrogen-like state. A state with no unpaired electron is spin-restricted. Each method has its own state of each charge, which is the lowest that it found, except that one with a spread carrier has to be 0.7 eV lower to count, and one with a carrier trapped elsewhere 0.5 eV. Charges that weren't tried can be lower, as the film itself can trap further carriers. A bond is any contact within 0.45 Å of the covalent radii's sum that no third atom bridges at over 80°. Formation energies have the Fermi level at the method's own valence edge, and exchange atoms with black P and O₂ molecules. They leave out what the glass itself gained, where undoing the defect shows a gain. An atom's spin or share is that in its Voronoi cell.", "charges_tried": ["+1", "0", "−1"], "site": "3 of 6", "place_angstrom": [6.84, 9.31, 5.75], "bonds_of_the_O_that_was_there_in_r2scan": "Si at 1.59, Si at 1.61 Å", "the_host_cells_atoms_by_number_of_bonds_in_r2scan": {"N": {"2": 1, "3": 42, "4": 1}, "O": {"2": 22}, "Si": {"4": 44}}, "structure_before_relaxing_made_from_the_r2scan_host": {"lattice_angstrom": [[10.882, 0.043, 0.028], [0.043, 10.531, -0.112], [0.028, -0.112, 10.928]], "positions_angstrom": {"N1": [3.54, 1.75, 7.59], "N2": [4.37, 1.35, 4.31], "N3": [6.91, 5.54, 5.62], "N4": [8.77, 7.48, 9.7], "N5": [7.25, 0.51, 3.97], "N6": [9.35, 7.92, 1.51], "N7": [2.83, 6.59, 3.69], "N8": [6.58, 8.0, 3.61], "N9": [4.87, 3.47, 5.88], "N10": [1.33, 0.74, 10.61], "N11": [2.66, 8.43, 6.0], "N12": [3.5, 10.51, 1.54], "N13": [9.22, 5.3, 0.28], "N14": [0.47, 10.29, 5.78], "N15": [8.69, 10.05, 10.65], "N16": [6.85, 6.48, 1.31], "N17": [10.92, 7.11, 3.71], "N18": [3.89, 5.09, 1.37], "N19": [2.04, 6.16, 10.32], "N20": [1.95, 9.88, 8.11], "N21": [6.34, 1.31, 6.62], "N22": [5.47, 5.63, 9.98], "N23": [1.88, 7.98, 1.6], "N24": [10.77, 5.55, 8.6], "N25": [2.93, 4.0, 3.85], "N26": [4.69, 7.68, 1.34], "N27": [8.09, 1.67, 8.77], "N28": [4.8, 7.43, 5.56], "N29": [6.72, 2.89, 4.08], "N30": [7.58, 9.65, 8.17], "N31": [2.05, 2.85, 5.73], "N32": [10.25, -0.04, 8.55], "N33": [5.35, 5.42, 3.75], "N34": [8.02, 5.11, 8.52], "N35": [9.54, 5.86, 6.01], "N36": [0.86, 2.49, 1.92], "N37": [0.3, 8.65, 10.29], "N38": [3.69, 9.12, 3.49], "N39": [1.55, 3.73, 10.6], "N40": [7.3, 3.44, 10.73], "N41": [10.88, 4.27, 4.09], "N42": [4.73, 9.72, 7.41], "N43": [5.84, 3.13, 8.7], "N44": [8.96, 3.05, 2.29], "O45": [6.29, 0.71, 10.39], "O46": [0.34, 7.77, 7.07], "O47": [1.95, 0.72, 3.89], "O48": [6.03, 8.27, 9.91], "O49": [2.86, 8.91, 10.51], "O50": [10.34, 1.63, 4.09], "O51": [3.95, 7.26, 8.25], "O52": [1.28, 5.48, 6.0], "O53": [9.19, 1.22, 6.46], "O54": [0.64, 2.01, 7.7], "O55": [7.22, 1.41, 1.57], "O56": [8.78, 5.78, 3.1], "O57": [8.95, 8.87, 4.18], "O58": [8.04, 3.49, 6.53], "O59": [10.03, 2.57, 10.71], "O60": [1.28, 5.42, 1.89], "O61": [6.55, 7.17, 7.9], "O62": [6.74, 9.43, 1.44], "O63": [3.84, 0.51, 9.84], "O64": [0.08, 9.72, 2.98], "O65": [2.2, 4.15, 8.12], "Si66": [9.97, 5.73, 4.25], "Si67": [1.35, 4.88, 9.32], "Si68": [1.69, 7.78, 10.83], "Si69": [1.44, 6.79, 2.74], "Si70": [4.1, 8.18, 6.9], "Si71": [7.39, 8.16, 8.93], "Si72": [6.05, 1.45, 4.75], "Si73": [6.26, 7.97, 1.94], "Si74": [8.14, 5.13, 6.73], "Si75": [8.88, 3.58, 0.58], "Si76": [2.27, 5.05, 0.65], "Si77": [10.57, 2.9, 3.01], "Si78": [2.83, 0.15, 0.1], "Si79": [5.19, 6.1, 0.76], "Si80": [2.08, 2.7, 7.38], "Si81": [3.43, 8.73, 1.81], "Si82": [6.05, 4.27, 4.82], "Si83": [6.04, 6.73, 4.68], "Si84": [7.97, 2.02, 7.12], "Si85": [0.76, 10.09, 9.39], "Si86": [3.78, 5.25, 3.12], "Si87": [1.28, 9.05, 6.69], "Si88": [0.08, 6.16, 6.92], "Si89": [3.43, 7.88, 4.6], "Si90": [3.47, 0.17, 8.29], "Si91": [5.33, 7.04, 9.05], "Si92": [7.73, 2.02, 2.98], "Si93": [10.62, 0.82, 7.11], "Si94": [6.78, 2.12, 9.77], "Si95": [1.5, 4.24, 4.89], "Si96": [6.36, 10.09, 7.05], "Si97": [6.67, 4.49, 9.46], "Si98": [7.17, 0.12, 0.64], "Si99": [3.39, 0.25, 3.37], "Si100": [0.43, 0.3, 4.22], "Si101": [3.54, 2.79, 4.89], "Si102": [10.03, 8.44, 3.06], "Si103": [8.55, 6.32, 1.54], "Si104": [0.7, 2.42, 0.31], "Si105": [5.05, 2.54, 7.3], "Si106": [9.27, 5.8, 9.52], "Si107": [8.68, 0.1, 9.11], "Si108": [9.56, 8.53, 10.86], "Si109": [7.42, 9.37, 4.25], "P110": [6.84, 9.31, 5.75]}}, "gap_in_hse06_ev": 4.23, "gap_in_r2scan_ev": 3.28, "levels": [{"charges": "+1/0", "above_valence_edge_in_hse06_ev": 0.9, "below_conduction_edge_in_hse06_ev": 3.33, "above_valence_edge_in_r2scan_ev": 0.12}, {"charges": "0/−1", "above_valence_edge_in_hse06_ev": 1.36, "below_conduction_edge_in_hse06_ev": 2.87, "above_valence_edge_in_r2scan_ev": 0.77}], "vertical_levels": [{"from_charge": "+1", "to_charge": "0", "above_valence_edge_in_hse06_ev": 3.7, "below_conduction_edge_in_hse06_ev": 0.54}, {"from_charge": "0", "to_charge": "−1", "above_valence_edge_in_hse06_ev": 2.48, "below_conduction_edge_in_hse06_ev": 1.75}, {"from_charge": "−1", "to_charge": "0", "above_valence_edge_in_hse06_ev": 0.24, "below_conduction_edge_in_hse06_ev": 3.99}], "u_by_charge_in_hse06_ev": {"0": 0.46}, "states_in_hse06": [{"charge": "+1", "unpaired_electrons": 0, "carriers": "on or beside the defect", "lowest_of_the_charges_tried_at_fermi_levels": "below 0.90 eV", "formation_energy_in_r2scan_ev": 7.93, "correction_included_in_hse06_ev": 0.38, "bonds_of_the_added_P": "N at 1.77, Si at 2.09, Si at 2.10, Si at 2.58 Å", "new_bonds_between_anions": ["N28–P110 at 1.78 Å"], "other_minima": [{"uncorrected_energy_over_this_in_hse06_ev": 0.48, "unpaired_electrons": 2, "carriers": "some trapped elsewhere in the film"}], "unpaired_electrons_tried_in_either_method": [0, 2], "starts": {"HSE06": 3, "r²SCAN": 15}, "largest_force_ev_per_angstrom": 0.029, "relaxed_positions_of_atoms_that_moved_over_0.15_angstrom": {"N8": [6.72, 7.88, 3.47], "N28": [5.05, 7.83, 5.51], "N42": [4.66, 9.72, 7.75], "O63": [3.74, 0.67, 9.93], "Si70": [4.07, 8.27, 7.03], "Si83": [6.16, 6.69, 4.59], "Si90": [3.38, 0.24, 8.41], "Si96": [6.25, 10.16, 7.24], "Si109": [7.49, 9.36, 4.02], "P110": [5.85, 9.41, 5.33]}}, {"charge": "0", "unpaired_electrons": 1, "carriers": "on or beside the defect", "lowest_of_the_charges_tried_at_fermi_levels": "above 0.90 eV and below 1.36 eV", "formation_energy_in_r2scan_ev": 8.05, "bonds_of_the_added_P": "Si at 2.12, Si at 2.16 Å", "atoms_with_most_spin": [{"atom": "P110", "spin": 0.64}, {"atom": "N30", "spin": 0.13, "from_the_added_atom_angstrom": 2.5, "bonds": "Si at 1.70, Si at 1.71, Si at 1.75 Å"}], "other_minima": [{"uncorrected_energy_over_this_in_hse06_ev": 1.14, "unpaired_electrons": 1}], "unpaired_electrons_tried_in_either_method": [1], "starts": {"HSE06": 2, "r²SCAN": 14}, "largest_force_ev_per_angstrom": 0.004, "relaxed_positions_of_atoms_that_moved_over_0.15_angstrom": {"N6": [9.5, 7.84, 1.39], "N30": [7.49, 9.71, 8.34], "O57": [9.01, 9.26, 3.53], "O64": [0.39, 9.65, 2.96], "Si102": [10.2, 8.47, 2.87], "Si109": [7.53, 9.46, 4.07], "P110": [7.61, 8.66, 6.04]}}, {"charge": "−1", "unpaired_electrons": 0, "lowest_of_the_charges_tried_at_fermi_levels": "above 1.36 eV", "formation_energy_in_r2scan_ev": 8.82, "correction_included_in_hse06_ev": 0.16, "bonds_of_the_added_P": "Si at 2.11, Si at 2.18, Si at 2.42 Å", "unpaired_electrons_tried_in_either_method": [0], "starts": {"HSE06": 1, "r²SCAN": 8}, "largest_force_ev_per_angstrom": 0.046, "relaxed_positions_of_atoms_that_moved_over_0.15_angstrom": {"N6": [9.5, 7.84, 1.38], "N8": [6.53, 8.12, 3.52], "N30": [7.42, 9.74, 8.44], "O57": [8.97, 9.3, 3.47], "O64": [0.38, 9.65, 2.97], "Si83": [6.23, 6.98, 4.85], "Si102": [10.18, 8.48, 2.87], "Si109": [7.5, 9.44, 4.09], "P110": [7.66, 8.57, 6.0]}}]}